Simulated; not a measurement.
{"formula": "Co3N", "space_group": "P6_322", "property": "a calculation that gave no result", "of": {"calculation": "a slab", "settings": {"faces": 3, "most_electrons": 2100, "hybrid_electrons": 1200, "states": true, "thickness": 12, "hybrid": false}, "face": "(1 1 -2 1)", "cut": "1 of 2"}, "method": {"name": "a slab, for the crystal as relaxed in r²SCAN", "program": "dft"}, "notes": ["The remaining notes are on the crystal's structure and ground state.", "r²SCAN can give a metal moments that are too large, or that the real one lacks, and can choose the wrong order.", "r²SCAN puts the magnetic metals Cr, Fe and Co too low in energy beside many of their compounds, so this crystal's energy above the hull may be too high."], "caution": "The crystal's structure or ground state is in some doubt; see the notes after the results.", "structure": {"cell": {"a": 4.538, "c": 4.339}, "sites": [["Co", "6g", 0.3263, 0, 0], ["N", "2c", "1/3", "2/3", 0.25]], "relaxed_in": "r²SCAN", "starting_structure": "a calculated one from the Materials Cloud three-dimensional crystals database, as copied in the data set Massive Atomic Diversity"}, "ground_state": {"method": "r²SCAN", "program": "dft", "energy_above_hull_meV_per_atom": 174, "magnetic_order": "antiferromagnetic"}, "notes_on_the_results": {"notes": ["The slab of (1 1 -2 1) gave no values. A run needed more time or memory than it was given.", "The remaining notes are on the crystal's structure and ground state.", "In its magnetic order, a distortion shifts atoms by up to 0.03 Å, which is averaged out in the structure that is given."]}, "run_times": {"this_calculation": ["The learned potential PET-OMat, first guess at the structure, which DFT may not use (16 atoms): 9 s on 4 vCPUs (AMD EPYC).", "The learned potential PET-OMat, screening and relaxations of candidate slabs, 3 runs (at most 96 atoms): from 25 s (1 face) to 88 s (7 faces) on 16 vCPUs (AMD EPYC), summing to 2.5 min.", "r²SCAN relaxation in a fixed cell, unfinished (96 atoms, 20 k-points, spin-polarised, cell with vacuum): 15 h on 16 vCPUs (AMD EPYC).", "r²SCAN relaxation in a fixed cell, 4 runs (spin-polarised, cell with vacuum): from 7.4 min (32 atoms, 64 k-points, 7 steps) to 9.0 h (96 atoms, 20 k-points, 9 steps) on 16 vCPUs (AMD EPYC), summing to 13 h.", "r²SCAN single point, 2 runs (spin-polarised, cell with vacuum): 47 min (64 atoms, 84 k-points) and 79 min (96 atoms, 42 k-points) on 32 vCPUs (AMD EPYC).", "r²SCAN single point, 6 runs (spin-polarised): from 56 s (16 atoms, 1,152 k-points) to 45 min (48 atoms, 84 k-points, cell with vacuum) on 16 vCPUs (AMD EPYC), summing to 75 min.", "Together these used 537 vCPU-hours."]}}